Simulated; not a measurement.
{"formula": "Mg7Si2O8(OH)6", "space_group": "P6_3", "property": "lattice thermal conductivity", "of": {"temperature_K": 600}, "method": {"name": "the phonons' Boltzmann equation with three-phonon, four-phonon and isotope scattering, and wave-like tunnelling between branches, on forces from r²SCAN", "program": "The DFT code, phono3py 4.13 and FourPhonon 1.3, with our own scripts for the force constants", "known_error": "In our tests near 300 K, some in PBEsol, crystals that were too anharmonic for this method or had imaginary modes came out at 0.3 to 4 times the measured value."}, "notes": ["An element's sites are numbered in the order in which the structure lists them.", "Wavevectors q are in the reciprocal axes of the conventional cell.", "The remaining notes are on the crystal's structure and ground state.", "The measured crystal that matches it was made under high pressure, and may be only metastable at normal pressure.", "The gap in r²SCAN is typically 20 to 30% too narrow, by our tests."], "caution": "Some of these results are doubtful; see the notes after them.", "values": {"conductivity_W_per_m_K": null}, "structure": {"cell": {"a": 7.841, "c": 9.557}, "sites": [["Mg", "2b", "1/3", "2/3", 0], ["Mg", "6c", 0.0207, 0.2442, 0.9896], ["Mg", "6c", 0.0833, 0.4555, 0.7174], ["H", "6c", 0.0271, 0.6772, 0.8651], ["H", "6c", 0.1665, 0.4567, 0.1963], ["Si", "2a", 0, 0, 0.2004], ["Si", "2b", "1/3", "2/3", 0.4284], ["O", "2a", 0, 0, 0.37], ["O", "2b", "1/3", "2/3", 0.6023], ["O", "6c", 0.0277, 0.2011, 0.6256], ["O", "6c", 0.0984, 0.476, 0.118], ["O", "6c", 0.16, 0.708, 0.3696], ["O", "6c", 0.1684, 0.7309, 0.8625]], "relaxed_in": "r²SCAN", "starting_structure": "a measured one from the Crystallography Open Database"}, "ground_state": {"method": "r²SCAN", "program": "dft", "energy_above_hull_meV_per_atom": 0, "magnetic_order": "none"}, "notes_on_the_results": {"notes": ["The conductivity isn't settled, since the calculation gives its phonons a mean width of 8.2% of their frequencies, which is too wide for the method, whose limit is 8%. That width may be the method's error, since the crystal has stiff bonds, with phonons up to 3657 cm⁻¹, and where such bonds swing, as in a molecular ion, this method can overstate four-phonon scattering. Without four-phonon scattering, whose calculated rates are unsure once they are so high, the mean width would be 2.8%. The fitted force constants give no imaginary phonon.", "The solution itself came to 2.86 W/(m K), as a mean over directions. That and the figures below may be far off, and count as no values. In our tests, crystals that were too anharmonic mostly came out at 0.4 to 0.9 times their measured conductivities, but CuI at 4 times. The force constants were fitted to the forces in 48 randomly displaced supercells, with Born charges found by perturbation theory with r²SCAN.", "By direction, the solution came to 2.73 W/(m K) in the plane of a and b, and 3.11 along c.", "The heat capacity is 3.85 MJ/(m³ K). In displacements as large as classical thermal motion's, the cubic forces are 22% of the harmonic ones. The strongest bonds set that figure, which says little of a loosely held atom. Over all the modes, most of which carry little heat, the phonons' widths are on average 8.2% of their frequencies, and would be 2.8% without four-phonon scattering. Four-phonon collisions make 13% of the scattering of those that carry the heat.", "Half of the heat is carried by phonons below 94 cm⁻¹, and nine tenths below 153, in a spectrum that reaches 3657 and whose widest gap runs from 1069 to 3531. Half is carried by free paths of over 9.3 nm, in modes that hold 0.45% of the heat capacity. Half is carried by phonons that are faster than 4.6 km/s, and half by those that live longer than 2.1 ps. These medians follow whichever modes still carry the heat, so more scattering can raise them.", "By frequency, 12% of the heat is carried below 50 cm⁻¹, and from there, in steps of 25 cm⁻¹, the shares are 9, 32, 30, 7, 3, 1, 1 and 1%, with 4% above 250. By branch, counted from the lowest at each wavevector, the first 6 carry 22, 31, 21, 4, 11 and 1%, and the other 168 together 10%.", "These are the 8 modes with the largest shares of the heat on this mesh of 75 wavevectors, each with its number of equivalent wavevectors, its frequency, speed and lifetime, and their joint share: branch 2 at q = (1/5, 0, 1/3), ×12, 77 cm⁻¹, 4.9 km/s, 4.3 ps, 13.9%; branch 3 at q = (1/5, 0, 0), ×6, 76 cm⁻¹, 7.5 km/s, 2.5 ps, 9.3%; branch 5 at q = (1/5, 0, 1/3), ×12, 123 cm⁻¹, 7.2 km/s, 1.2 ps, 8.6%; branch 3 at q = (0, 0, 1/3), ×2, 103 cm⁻¹, 8.4 km/s, 3.3 ps, 7.5%; branch 1 at q = (1/5, 0, 0), ×6, 46 cm⁻¹, 4.6 km/s, 5.0 ps, 7.1%; branch 1 at q = (1/5, 0, 1/3), ×12, 71 cm⁻¹, 4.5 km/s, 1.9 ps, 5.4%; branch 2 at q = (1/5, 0, 0), ×6, 47 cm⁻¹, 4.8 km/s, 3.3 ps, 4.9%; branch 2 at q = (1/5, 1/5, 1/3), ×12, 100 cm⁻¹, 4.4 km/s, 2.2 ps, 4.4%. The modes nearest Γ also stand for the longer waves that the mesh misses, so their shares, and those of the lowest frequencies, depend on the mesh.", "It would be 9% higher without four-phonon scattering, 1% higher with one isotope of each element, and the same by relaxation times. Tunnelling between modes gives 44% of it, or 1.3 W/(m K), which is left out of the shares of the heat above. Our own correction for the longest sound waves, which phono3py's mesh samples poorly, gives 14% of the conductivity. In grains of 100 nm, whose walls scatter every phonon, it is 2.64 W/(m K), or 92% as much. That includes 1.3 W/(m K) of tunnelling, which was calculated again with the walls' scattering added to the modes' widths. Of the heat in those grains, tunnelling aside, half is carried below 94 cm⁻¹ and nine tenths below 162, and the lowest three branches carry 72%. With tunnelling, the conductivity within such a grain is 2.56 W/(m K) along a, 2.56 along b and 2.81 along c. Tunnelling isn't calculated again for the mean values without four-phonon scattering and with one isotope of each element, but is held at 1.3 W/(m K).", "By the fitted force constants, the lowest optical mode at Γ is 134 cm⁻¹, moving the atoms mostly perpendicular to c, with 46% of its kinetic energy on Mg (23% on Mg3 and 18% on Mg2), 43% on O (12% on O4 and 12% on O3) and 10% on Si; and the lowest mode of the waves that double the cell, at A, is 80 cm⁻¹, moving the atoms mostly perpendicular to c, with 48% of its kinetic energy on O (11% on O3 and 10% on O5), 38% on Mg (17% on Mg3 and 16% on Mg2) and 12% on Si. A mode can be low because its atoms are heavy, so these shares needn't show which atom is held most loosely.", "At 600 K its phonons are strongly damped. Heat then also shifts their frequencies, which is left out, and can change the value by a third or more. The widths and the four-phonon share may be too high, and the conductivity too low, since the crystal has stiff bonds, with phonons up to 3657 cm⁻¹, and where such bonds swing, as in a molecular ion, this method can overstate four-phonon scattering. Hydrogen's zero-point motion is large, and its effect on the force constants is left out. In our test, r²SCAN gave LiH 1.5 times its measured conductivity, and NaH 3 times a pressed pellet's.", "A separate calculation of its harmonic spectrum, by frozen waves, found no imaginary mode at its own wavevectors."]}, "run_times": {"this_property": ["Drawing of randomly displaced supercells: 11 s on 4 vCPUs (AMD EPYC).", "r²SCAN single point, 52 runs: from 8 s (174 atoms, 2 k-points) to 1.9 min (290 atoms, 4 k-points) on 16 vCPUs (Intel Xeon), summing to 26 min.", "r²SCAN DFPT permittivity and Born charges with their ground state (58 atoms, 3×3×3 k-mesh, further k-points of its own for the field's response): 61 s on 16 vCPUs (Intel Xeon).", "phono3py and FourPhonon, phonon Boltzmann transport with three-phonon scattering and randomly sampled four-phonon processes, after a fit of force constants to given forces (58 atoms, 75 three-phonon q-points): 15 min on 16 vCPUs (AMD EPYC).", "Together these used 11 vCPU-hours."]}}